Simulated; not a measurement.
{"formula": "SiC", "space_group": "P6_3mc", "property": "a calculation that gave no result", "of": {"calculation": "a search for hops in a learned potential", "settings": {"ion": "C", "by": "interstitial"}}, "method": {"name": "a search for hops in a learned potential, for the crystal as relaxed in r²SCAN", "program": "UPET 0.3.1, and our DFT code"}, "notes": ["The remaining notes are on the crystal's structure and ground state.", "A crystal with this formula and space group has been made, but this one began from another, predicted structure, and needn't have the same arrangement of atoms.", "The gap in r²SCAN is typically 20 to 30% too narrow, by our tests."], "caution": "The crystal's structure or ground state is in some doubt; see the notes after the results.", "structure": {"cell": {"a": 3.078, "c": 10.076}, "sites": [["Si", "2a", 0, 0, 0], ["Si", "2b", "1/3", "2/3", 0.25], ["C", "2a", 0, 0, 0.1874], ["C", "2b", "1/3", "2/3", 0.4381]], "relaxed_in": "r²SCAN", "starting_structure": "a calculated one from the Alexandria database"}, "ground_state": {"method": "r²SCAN", "program": "our DFT code", "energy_above_hull_meV_per_atom": 0, "magnetic_order": "none"}, "notes_on_the_results": {"notes": ["No barrier is given for interstitial C, since the search in the learned potential failed to reach the saddle of a hop that may decide the barrier, and a second search, in PET-OMat, gave no sound path either. So DFT had no sound path to calculate. The search ran in the learned potential PET-MAD, in a supercell of 72 atoms that repeats every 9.2 Å, with the crystal's lattice held. The interstitial and its saddles were then relaxed again in a cell of 216 atoms (13.7 Å), whose energies are given. The potential has no notion of charge. The interstitial can rest in several forms. Form A is at (0.10, 0.20, 0.15), with 2 Si at 1.82 Å and 1 C at 1.28 Å. Form B, which is 0.03 eV higher, is at (0.12, 0.56, 0.48), with 2 Si at 1.81 Å and 1 C at 1.29 Å. Form C, which is 0.01 eV higher, is at (0.20, 0.10, 0.22), with 2 Si at 1.82 Å and 1 C at 1.28 Å. Energies are counted from the interstitial's lowest form. The interstitial's lowest hops are one from form B to form B, of 0.69 Å, with its saddle at 0.73 eV; one from form A to form A, of 0.66 Å, at 0.92 eV; one from form C to form C, of 0.64 Å, at 0.95 eV; one from form A to form B, of 2.63 Å, at 1.88 eV; one from form C to form B, of 3.16 Å along ⟨2 −2 1⟩, at 1.90 eV. Of 40 candidate hops, 7 were followed to a saddle. As the potential relaxes them, without DFT, the hops that it followed to a saddle cross the crystal in the ab plane at 1.88 eV, which is at best an upper limit. That figure doesn't count as a value. Halfway along, and roughly relaxed by the potential in the smaller cell, one hop whose saddle wasn't reached lies at 2.37 eV. The search broke down there, so that is no result. Every barrier, place, length and energy here, but the perfect crystal's, comes from structures that the learned potential relaxed and DFT didn't. Fixed settings of the search for hops, unless a run says otherwise: BFGS relaxes the defect's forms to 0.015 eV/Å or for 150 steps, whichever comes first. A band starts with 5 to 9 images between its ends, and has springs of 1 eV/Å² and the improved tangent. FIRE moves it to 0.3 eV/Å or for 25 steps, and then, with its top image climbing and looser limits for the others, to 0.04 eV/Å or for 80 steps. A band that passes a resting place is split there. A top image that hasn't settled is then moved on its own, by BFGS. A hop is given up if its ends relax to other places, if over 0.12 eV/Å is left on its top image, or if an atom jumps over 2.2 Å between images. In a larger cell BFGS relaxes each form and saddle to 0.01 eV/Å or for 110 steps, with a saddle kept from moving along its band. Any band still running 120 minutes into the search is stopped, and so is any relaxation at 180 minutes. Within one search, any second potential only recalculates the energies, with no atom moved, and its figures aren't given here.", "The remaining notes are on the crystal's structure and ground state.", "Another structure of this formula is level with the crystal within the error of its estimate. The estimate rests on a stored DFT result in VASP's r²SCAN, shifted by a fit to the scale of our DFT code's r²SCAN. Only the shift depends on a structure that a learned potential relaxed."]}, "run_times": {"this_calculation": ["The learned potential PET-MAD, relaxations and nudged elastic bands for an interstitial's hops (73 atoms, at least 7 paths, minima and saddles relaxed again with 217 atoms): 92 min on 16 vCPUs (AMD EPYC).", "The learned potential PET-OMat, relaxations and nudged elastic bands for an interstitial's hops (73 atoms, at least 12 paths, minima and saddles relaxed again with 217 atoms): 2.1 h on 16 vCPUs (AMD EPYC).", "Together these used 58 vCPU-hours."]}}